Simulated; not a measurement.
{"formula": "Ba3MgO", "space_group": "Pm-3m", "property": "surface energy and work function", "of": {"face": "(1 1 0)", "termination": "half a plane of BaMgO, with 2 Ba at 1.98 Å beneath it as cut"}, "method": {"name": "r²SCAN+rVV10 on a slab", "program": "dft", "known_error": "In our r²SCAN tests on four faces of Fe and Ni, work functions were 0.25 to 1.0 eV too low, and Fe's mean surface energy matched measurement; other magnets' are untested."}, "notes": ["The slab was started in the crystal's magnetic order, and no other was tried at the face.", "The surface stress is rough: in our test on one face of a metal, it went from 0.8 to 1.9 N/m with the mesh and the thickness.", "The cut leaves half of one plane on each side, and a face that ends in a whole plane can have very different values.", "The cut breaks 13.8 Ba–Mg (3.92 to 3.96 Å) and 6.9 Ba–O (2.75 to 2.80 Å) bonds per nm², for the two new faces together.", "The slab is bare and stoichiometric. A learned potential (PET-OMat) chose its cut and starting positions, from which r²SCAN+rVV10 relaxed it. A reconstruction may have been missed, and no other thickness was tried."], "caution": "The crystal's structure or ground state is in some doubt; see the notes after the results.", "values": {"surface_energy_J_per_m2": 0.55, "work_function_eV": 2.43, "tensile_surface_stress_averaged_over_directions_N_per_m": -0.1, "outer_atoms_move_out_from_slab_middle_A": {"O": -0.66, "Ba": 0.44, "Mg": -0.3}}, "structure": {"cell": {"a": 5.569}, "sites": [["Ba", "3c", 0, 0.5, 0.5], ["Mg", "1a", 0, 0, 0], ["O", "1b", 0.5, 0.5, 0.5]], "relaxed_in": "r²SCAN+rVV10", "starting_structure": "a calculated one from the Alexandria database", "slab": {"atoms": 30, "thickness_A": 11.9, "surface_cell": {"a": 7.93, "b": 10.98, "gamma": 90.0}}}, "ground_state": {"method": "r²SCAN+rVV10", "program": "dft", "energy_above_hull_meV_per_atom": 51, "magnetic_order": "antiferromagnetic"}, "notes_on_the_results": {"notes": ["Another cut of this face gives 0.57 J/m².", "The remaining notes are on the crystal's structure and ground state.", "Only some starts reach its moments, and DFT often gives such a metal moments that the real one lacks, so this one's may not be real.", "In its magnetic order, a distortion strains the crystal by up to 1.4%, which is averaged out in the structure that is given."]}, "run_times": {"this_property": ["The learned potential PET-OMat, first guess at the structure, which DFT may not use (10 atoms): 14 s on 4 vCPUs (AMD EPYC).", "The learned potential PET-OMat, screening and relaxations of candidate slabs, 3 runs (at most 96 atoms): from 58 s (1 face) to 4.1 min (7 faces) on 16 vCPUs (AMD EPYC), summing to 6.0 min.", "r²SCAN+rVV10 relaxation in a fixed cell, 5 runs (spin-polarised, cell with vacuum): from 35 s (10 atoms, 49 k-points, 4 steps) to 5.9 min (40 atoms, 15 k-points, 7 steps) on 16 vCPUs (AMD EPYC), summing to 19 min.", "r²SCAN+rVV10 single point, 8 runs (spin-polarised): from 24 s (10 atoms, 600 k-points) to 8.9 min (40 atoms, 28 k-points, cell with vacuum) on 16 vCPUs (AMD EPYC), summing to 24 min.", "Together these used 13 vCPU-hours.", "These runs were for 5 cuts of its faces together."]}}